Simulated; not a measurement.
{"formula": "Mn3PdO8", "space_group": "R-3m", "property": "magnetic ground state among collinear orders", "method": {"name": "r²SCAN+U+rVV10 (U = 1.7 eV on Mn)", "program": "dft", "known_error": "On oxides and halides with a U in our tests, it told rightly whether a magnet has a net moment or is an antiferromagnet in 158 of 184, missed measured ordered moments by 0.3 μB on average, and gave an order to 10 of 11 that really have none. Its competing phases and elements may have used any of our builds. Put on one zero, their energies agreed within 0.13 meV per atom in nine of ten, but about one magnetic run in fifty ended in another state."}, "notes": ["The moments are spins alone, and a site's is that within a sphere whose radius is about 0.4 of its atom's shortest bond.", "A label such as O1 counts that element's sites, in the structure's order.", "In our tests on oxides, the gap in r²SCAN with a U missed measured ones by 0.5 eV on average, and was about as often too wide as too narrow."], "caution": "Some of these results are doubtful; see the notes after them.", "values": {"magnetic_order": "ferromagnetic", "kind_of_order_is_decided_in_this_method": false, "net_moment_μB_per_formula_unit": 9.0, "magnetisation_T": 0.82, "site_moments_μB": {"Mn": 2.72, "O1": -0.07, "O2": -0.04}, "list_of_orders": [{"order": "spins opposed in none of the Mn–Mn pairs at 2.91 Å and all at 4.70 Å", "energy_meV_per_magnetic_atom": -0.1}, {"order": "parallel spins", "energy_meV_per_magnetic_atom": 0}, {"order": "spins opposed in 1/3 of the Mn–Mn pairs at 2.91 Å and 2/3 at 4.70 Å", "energy_meV_per_magnetic_atom": 2.6}, {"order": "spins opposed in 1/3 of the Mn–Mn pairs at 2.91 Å and 1/6 at 4.70 Å", "energy_meV_per_magnetic_atom": 2.9}]}, "structure": {"cell": {"a": 5.818, "c": 13.163}, "sites": [["Mn", "9d", 0.5, 0, 0.5], ["Pd", "3b", 0, 0, 0.5], ["O", "6c", 0, 0, 0.2384], ["O", "18h", 0.1604, 0.8396, 0.0937]], "relaxed_in": "r²SCAN+U+rVV10 (U = 1.7 eV on Mn)", "starting_structure": "a calculated one, made by putting other elements into a structure from the Materials Project or the Crystallography Open Database and relaxing it with the learned potential PET-OMat"}, "ground_state": {"method": "r²SCAN+U+rVV10", "program": "dft", "energy_above_hull_meV_per_atom": 81}, "notes_on_the_results": {"notes": ["By their coarse meshes of k-points, the list's energies can be several meV off.", "The magnetic order is undecided, since the lowest states are too close to rank with confidence. One of them has opposed spins and no net moment, and the values are for another.", "No state is clearly lower than this one, of those found from ten collinear starts. The list's distances and energies, per Mn, are from rougher runs with fewer k-points, on the structure relaxed from parallel spins. With the two compared states relaxed and with the full k-points, the best other state lies 0.1 meV per Mn lower. That is so slight that parallel spins are shown by convention. The gap depends on the order: in r²SCAN+U+rVV10 and on the same k-points, another state, with opposed spins and no net moment, has a gap that is 0.13 eV wider. In the rougher runs, an opposed order at +2.6 meV per Mn has a gap in r²SCAN+U+rVV10 that is 0.19 eV wider than parallel spins'. The list leaves out further states, from +3.1 up."]}}